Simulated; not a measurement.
{"formula": "Fe", "space_group": "P6_3/mmc", "property": "electron–phonon coupling and superconductivity", "method": {"name": "An attempt at harmonic phonons and their coupling to the electrons by linear response in r²SCAN, without spin–orbit coupling, and then at the isotropic Eliashberg equations, with an assumed μ* of 0.13, the conventional value (arXiv:cond-mat/9604124), which we take at the phonons' root mean square energy", "program": "dft", "known_error": "In our tests on 39 superconductors it gave 0.3 to 5.5 times the measured transition temperature, and typically 1.3 times, on 20 its λ was typically 1.5 times the value inferred from experiment, and a few metals that hardly superconduct, or don't, got transitions of up to 12 K."}, "notes": ["Spin fluctuations are left out, and if they are strong here they would lower the transition, or remove it.", "The remaining notes are on the crystal's structure and ground state.", "r²SCAN can give a metal moments that are too large, or that the real one lacks, and can choose the wrong order."], "caution": "The crystal's structure or ground state is in some doubt; see the notes after the results.", "structure": {"cell": {"a": 2.531, "c": 4.39}, "sites": [["Fe", "2c", "1/3", "2/3", 0.25]], "relaxed_in": "r²SCAN", "starting_structure": "a calculated one from the Materials Project"}, "values": {"electron_phonon_coupling_lambda": null, "superconducting_temperature_K": null}, "ground_state": {"method": "r²SCAN", "program": "dft", "energy_above_hull_meV_per_atom": 168, "magnetic_order": "ferromagnetic"}, "notes_on_the_results": {"notes": ["No value is given. The ground state has moments, which a run in PBEsol didn't keep, and this calculation is of the crystal without them.", "r²SCAN relaxes it to a rather different crystal. The run's numbers follow all the same. They may be far off.", "The DFT code relaxed the crystal again in r²SCAN, where its volume is 19.0% smaller and its cell's proportions change by 10%. Linear response gave its harmonic phonons and their coupling to the electrons, on a mesh that stands for a supercell 12 Å wide. The electrons' smearing of 0.4 eV, with which the phonons were calculated, can hide a weak charge-density wave. For the sums over the Fermi surface, the phonons and their coupling were interpolated onto a much denser mesh.", "Coupling: λ = 0.40, with 1.14 states per eV per atom at r²SCAN's Fermi level. The phonons that couple have a logarithmic mean of 31.1 meV and a root mean square of 32.4 meV, so λ⟨ω²⟩ = 425 meV². That product goes inversely as the mass of the atoms that move, so it weighs light atoms most, and compares the strength of scattering only between crystals of like masses. The highest phonon is 43.0 meV.", "Phonons under 32.0 meV give half of λ. By wavevector, the 36% of the zone that couples most strongly gives half. The three lowest of the 6 branches give 55%.", "Transition: the isotropic Eliashberg equations give 0.65 K with an assumed repulsion of μ* = 0.13 at the phonons' root mean square energy, 1.5 K with 0.10 and 0.21 K with 0.16. McMillan's formula gives 0.71 K, and Allen and Dynes's 0.72 K.", "The anisotropic equations, which let the gap vary over the Fermi surface as it can in a clean crystal, and follow the density of states away from the Fermi level, give 0.67 K. At a quarter of that temperature, the middle 90% of the states at the Fermi level have gaps of 0.088 to 0.114 meV, a spread of 25% of their mean. With a transition under 1 K, that spread is unsure, and isn't among the values.", "The coupling makes the electrons 1 + λ = 1.40 times as heavy, and with that their heat capacity over the temperature is γ = 3.77 mJ/(mol K²) per formula unit. The bands alone give a plasma energy of E = 7.0 eV and a Fermi speed of v = 0.40 × 10⁶ m/s, in the mean over directions. Without defects, the London penetration depth is then ħc√(1 + λ)/E = 33 nm. Mitrović's fit gives a superconducting gap of Δ = 0.0982 meV for the isotropic transition, and so a coherence length of ħv/(πΔ(1 + λ)) = 612 nm.", "With an eighth of the points on the mesh for the Fermi surface, λ comes out within 1%, and the transition within 0.1 K. The full mesh's density of states is within 3% of the converged one. The phonons' own mesh wasn't refined. The phonons were calculated directly at none of the wavevectors that would double the primitive cell, so an instability there could be missed.", "The remaining notes are on the crystal's structure and ground state.", "Another structure of this formula, a measured one (COD 9006587) in space group Im-3m, lies 168 meV per atom below the crystal."]}, "run_times": {"this_property": ["r²SCAN single point (2 atoms, 486 k-points): 4 s on 4 vCPUs (AMD EPYC).", "r²SCAN relaxation, 3 runs (2 atoms): from 10 s (4,800 k-points, 7 steps) to 14 s (5,200 k-points, 4 steps) on 4 vCPUs (AMD EPYC), summing to 37 s.", "r²SCAN DFPT electron–phonon coupling with its ground state, Boltzmann resistivity and Eliashberg equations (2 atoms, 2,025 k-points, 75-point q-mesh, 75,000-point fine k- and q-mesh): 71 min on 16 vCPUs (AMD EPYC).", "Together these used 19 vCPU-hours."]}}